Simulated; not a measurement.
{"formula": "VSn2", "space_group": "P6_222", "property": "electric field gradients and quadrupole couplings", "method": {"name": "r²SCAN", "program": "dft", "known_error": "In our tests on 74 crystals, none a known magnet or with a U, 83 quadrupole couplings lay typically 10% from the measured ones, but small ones can be far off, and in four salts with nearly degenerate d orbitals Fe's Mössbauer splittings were mostly 1.6 to 3 times too large."}, "notes": ["The gradients are for atoms at rest. Vzz is the tensor's principal value of largest size. A coupling is the size of eQVzz/h, for the isotope's tabulated quadrupole moment Q (Stone, IAEA, INDC(NDS)-0833, 2021).", "Spin–orbit coupling is left out, which can move the gradients at and beside Sn. In our tests it moved some heavy elements' by next to nothing, and Bi's in Bi₂Se₃ by over half.", "The gradients are those of the magnetic state, whose order, uneven filling of the orbitals or slight distortion can give a site a gradient or an asymmetry that the structure's symmetry forbids. Where it makes a site's atoms differ, the largest is given. An NQR line leaves out the hyperfine field of that order, which would split it.", "The remaining notes are on the crystal's structure and ground state.", "r²SCAN puts grey tin, the reference for Sn, about 0.1 eV per atom too far below white tin, the metal (against the real difference in Mehl et al., arXiv:2010.07168). So a metal's formation energy can be about 0.1 eV too high for each Sn atom, as our fit to measured intermetallics also finds, with a wide scatter. That changes its energy above the hull only where elemental Sn is a competing phase.", "A non-collinear magnetic order, of which none was calculated, may be lower.", "r²SCAN can give a metal moments that are too large, or that the real one lacks, and can choose the wrong order.", "r²SCAN's large moments on V made several metals' volumes over 5% too large in our tests."], "caution": "Some of these results are doubtful; see the notes after them.", "values": {"sites": {"V": {"Vzz_1e21_V_per_m2": -0.96, "asymmetry": 0.5, "Vzz_axis": "at right angles to c", "isotope": "51V", "quadrupole_coupling_size_MHz": 1.21, "highest_NQR_line_MHz": 0.253}, "Sn": {"Vzz_1e21_V_per_m2": -7.89, "asymmetry": 0.11}}}, "structure": {"cell": {"a": 5.349, "c": 7.52}, "sites": [["V", "3c", 0.5, 0, 0], ["Sn", "6i", 0.1674, 0.3348, 0]], "relaxed_in": "r²SCAN", "starting_structure": "a guess, made by putting other elements into a known structure and scaling its cell"}, "ground_state": {"method": "r²SCAN", "program": "dft", "energy_above_hull_meV_per_atom": 225, "magnetic_order": "antiferromagnetic"}, "notes_on_the_results": {"notes": ["By Löwdin's projections, V's d orbitals hold 4.00 electrons, and dxy + dx²−y² − (dxz + dyz)/2 − dz² is −0.06, with z along the axis of Vzz. These counts move charge from anions to cations, so they compare only between sites with like neighbours, and to about 0.03 electron. A positive imbalance makes Vzz more positive, but uneven p orbitals, which aren't counted, often outweigh it.", "At Sn, a coarser mesh of k-points may change the gradient by up to a quarter, or by 0.04 × 10²¹ V/m² where it is small.", "The remaining notes are on the crystal's structure and ground state.", "Another structure of this formula, one built by analogy in space group I4/mcm, lies 221 meV per atom below the crystal.", "Another structure of this formula, a measured one (COD 1528218) in space group Fddd, lies 187 meV per atom below the crystal."]}, "run_times": {"this_property": ["r²SCAN single point with electric field gradients, 2 runs (18 atoms, spin-polarised): 65 s (324 k-points) and 84 s (720 k-points) on 16 vCPUs (Intel Xeon).", "r²SCAN single point (18 atoms, 432 k-points, spin-polarised): 70 s on 16 vCPUs (Intel Xeon).", "Together these used 58 vCPU-minutes."]}}